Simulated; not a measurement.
{"series": "On the (110) face of a rutile difluoride, a metal atom takes 1 H in exchange for the surface's halide", "what_changes": "the compound", "about": "These values are gathered from the members' own records, and the series may have further members that aren't given here. A pair of members is compared in the methods that have both. The methods disagree on it if two put it in opposite orders, each by more than any stated margin, and it's otherwise too close to tell if one is within that margin. Signs are counted likewise. A percentage is null where the mean size is within the margin. Agreement between methods doesn't show that they're right.", "quantities": [{"quantity": "the energy to take up the last ligand from its acid, in eV", "methods_and_checks": ["A model of a step in thermal atomic layer etching. Materials and reagents are varied systematically, so this pair needn't be a known or workable etch. Each value is the energy of its equation's right side less the left, so a large positive one is a very unfavourable step. What isn't in square brackets is a gas. Each gas is the one written molecule, though some would condense or form dimers, as those of Al and Ga do strongly. Plane-wave PAW DFT, with no zero-point terms. Learned potentials proposed the structures, r²SCAN+rVV10 converged them, and any other method is a single point on those. RPBE has no dispersion term, so can put a state that dispersion binds, as it does a large adsorbed molecule, far too high. This sort missed our check against the temperatures at which chlorosilanes and TiCl₄ begin to etch fluoride powders, which tests only an order. Over 17 cases, the energy of an atom's whole removal from one flat face in r²SCAN+rVV10 put 28 of 38 like pairs (74%) in the measured order, where the mark was 75% and chance gives 50%. Those cases rest on seven slabs, and no other ligand or sort of surface was tested. With two or more ligands on the atom, one search alone can miss a far lower form. "], "members": [{"member": "MgF₂", "note": "[surface] + H₂ → [Mg with 1 H] + HF. By a learned potential, the surface with 1 H on its Mg atom and 1 F fewer is metastable by about 0.3 eV.", "r²SCAN+rVV10": 2.6, "HSE06-D3(BJ)": 2.34, "rev-vdW-DF2": 2.42, "RPBE": 2.17, "ωB97M-V": 2.46}, {"member": "NiF₂", "note": "[surface] + H₂ → [Ni with 1 H] + HF. With 1 H, 1 H lies under the surface, and no way there was calculated. So that state's energy isn't that of binding on top. HSE06-D3(BJ) and rev-vdW-DF2 are less sure here. Its own record lists a doubt.", "r²SCAN+rVV10": 1.13, "HSE06-D3(BJ)": 1.01, "rev-vdW-DF2": 0.54, "RPBE": 0.43, "ωB97M-V": 1.21}, {"member": "ZnF₂", "note": "[surface] + H₂ → [Zn with 1 H] + HF. With 1 H, 1 H lies under the surface, and no way there was calculated. So that state's energy isn't that of binding on top. By a learned potential, the surface with 1 H on its Zn atom and 1 F fewer is metastable by about 1.6 eV.", "r²SCAN+rVV10": 1.38, "HSE06-D3(BJ)": 1.15, "rev-vdW-DF2": 1.16, "RPBE": 0.95, "ωB97M-V": 1.33}], "agreement": {"margin": 0.03, "all methods but RPBE": {"on_each_member's_sign": {"agree": 3, "disagree": 0}, "on_each_pair's_order": {"agree": 3, "disagree": 0}}, "all methods": {"on_each_member's_sign": {"agree": 3, "disagree": 0}, "on_each_pair's_order": {"agree": 3, "disagree": 0}}, "HSE06-D3(BJ) against r²SCAN+rVV10": {"on_each_member's_sign": {"agree": 3, "disagree": 0}, "on_each_pair's_order": {"agree": 3, "disagree": 0}, "mean_difference": -0.203, "mean_absolute_difference_as_percent_of_the_mean_size": 11.9, "mean_absolute_difference_in_changes_between_members_as_percent_of_their_mean_size": 9.5}, "rev-vdW-DF2 against r²SCAN+rVV10": {"on_each_member's_sign": {"agree": 3, "disagree": 0}, "on_each_pair's_order": {"agree": 3, "disagree": 0}, "mean_difference": -0.33, "mean_absolute_difference_as_percent_of_the_mean_size": 19.4, "mean_absolute_difference_in_changes_between_members_as_percent_of_their_mean_size": 27.9}, "ωB97M-V against r²SCAN+rVV10": {"on_each_member's_sign": {"agree": 3, "disagree": 0}, "on_each_pair's_order": {"agree": 3, "disagree": 0}, "mean_difference": -0.0367, "mean_absolute_difference_as_percent_of_the_mean_size": 5.3, "mean_absolute_difference_in_changes_between_members_as_percent_of_their_mean_size": 15.0}, "RPBE against r²SCAN+rVV10": {"on_each_member's_sign": {"agree": 3, "disagree": 0}, "on_each_pair's_order": {"agree": 3, "disagree": 0}, "mean_difference": -0.52, "mean_absolute_difference_as_percent_of_the_mean_size": 30.5, "mean_absolute_difference_in_changes_between_members_as_percent_of_their_mean_size": 18.4}}}, {"quantity": "the energy for the atom to leave with its ligands, in eV", "methods_and_checks": ["A model of a step in thermal atomic layer etching. Materials and reagents are varied systematically, so this pair needn't be a known or workable etch. Each value is the energy of its equation's right side less the left, so a large positive one is a very unfavourable step. What isn't in square brackets is a gas. Each gas is the one written molecule, though some would condense or form dimers, as those of Al and Ga do strongly. Plane-wave PAW DFT, with no zero-point terms. Learned potentials proposed the structures, r²SCAN+rVV10 converged them, and any other method is a single point on those. RPBE has no dispersion term, so can put a state that dispersion binds, as it does a large adsorbed molecule, far too high. This sort missed our check against the temperatures at which chlorosilanes and TiCl₄ begin to etch fluoride powders, which tests only an order. Over 17 cases, the energy of an atom's whole removal from one flat face in r²SCAN+rVV10 put 28 of 38 like pairs (74%) in the measured order, where the mark was 75% and chance gives 50%. Those cases rest on seven slabs, and no other ligand or sort of surface was tested. With two or more ligands on the atom, one search alone can miss a far lower form. "], "members": [{"member": "MgF₂", "note": "[Mg with 1 H] → [vacancy] + MgHF. By a learned potential, the surface with 1 H on its Mg atom and 1 F fewer is metastable by about 0.3 eV. In r²SCAN+rVV10 the vacancy can heal by 1.0 eV.", "r²SCAN+rVV10": 5.28, "HSE06-D3(BJ)": 5.11, "rev-vdW-DF2": 4.6, "RPBE": 3.74, "ωB97M-V": 5.04}, {"member": "NiF₂", "note": "[Ni with 1 H] → [vacancy] + NiHF. With 1 H, 1 H lies under the surface, and no way there was calculated. So that state's energy isn't that of binding on top. In r²SCAN+rVV10 the vacancy can heal by 0.9 eV. HSE06-D3(BJ) and rev-vdW-DF2 are less sure here. Its own record lists a doubt.", "r²SCAN+rVV10": 5.38, "HSE06-D3(BJ)": 4.86, "rev-vdW-DF2": 4.55, "RPBE": 3.19, "ωB97M-V": 5.12}, {"member": "ZnF₂", "note": "[Zn with 1 H] → [vacancy] + ZnHF. With 1 H, 1 H lies under the surface, and no way there was calculated. So that state's energy isn't that of binding on top. By a learned potential, the surface with 1 H on its Zn atom and 1 F fewer is metastable by about 1.6 eV. In r²SCAN+rVV10 the vacancy can heal by 0.7 eV.", "r²SCAN+rVV10": 2.9, "HSE06-D3(BJ)": 2.59, "rev-vdW-DF2": 2.15, "RPBE": 1.05, "ωB97M-V": 2.7}], "agreement": {"margin": 0.03, "all methods but RPBE": {"on_each_member's_sign": {"agree": 3, "disagree": 0}, "on_each_pair's_order": {"agree": 2, "disagree": 1}}, "all methods": {"on_each_member's_sign": {"agree": 3, "disagree": 0}, "on_each_pair's_order": {"agree": 2, "disagree": 1}}, "HSE06-D3(BJ) against r²SCAN+rVV10": {"on_each_member's_sign": {"agree": 3, "disagree": 0}, "on_each_pair's_order": {"agree": 2, "disagree": 1}, "mean_difference": -0.333, "mean_absolute_difference_as_percent_of_the_mean_size": 7.4, "mean_absolute_difference_in_changes_between_members_as_percent_of_their_mean_size": 14.1}, "rev-vdW-DF2 against r²SCAN+rVV10": {"on_each_member's_sign": {"agree": 3, "disagree": 0}, "on_each_pair's_order": {"agree": 2, "disagree": 1}, "mean_difference": -0.753, "mean_absolute_difference_as_percent_of_the_mean_size": 16.7, "mean_absolute_difference_in_changes_between_members_as_percent_of_their_mean_size": 6.0}, "ωB97M-V against r²SCAN+rVV10": {"on_each_member's_sign": {"agree": 3, "disagree": 0}, "on_each_pair's_order": {"agree": 3, "disagree": 0}, "mean_difference": -0.233, "mean_absolute_difference_as_percent_of_the_mean_size": 5.2, "mean_absolute_difference_in_changes_between_members_as_percent_of_their_mean_size": 2.4}, "RPBE against r²SCAN+rVV10": {"on_each_member's_sign": {"agree": 3, "disagree": 0}, "on_each_pair's_order": {"agree": 2, "disagree": 1}, "mean_difference": -1.86, "mean_absolute_difference_as_percent_of_the_mean_size": 41.2, "mean_absolute_difference_in_changes_between_members_as_percent_of_their_mean_size": 26.2}}}, {"quantity": "the energy of the whole removal from this site, in eV", "methods_and_checks": ["A model of a step in thermal atomic layer etching. Materials and reagents are varied systematically, so this pair needn't be a known or workable etch. Each value is the energy of its equation's right side less the left, so a large positive one is a very unfavourable step. What isn't in square brackets is a gas. Each gas is the one written molecule, though some would condense or form dimers, as those of Al and Ga do strongly. Plane-wave PAW DFT, with no zero-point terms. Learned potentials proposed the structures, r²SCAN+rVV10 converged them, and any other method is a single point on those. RPBE has no dispersion term, so can put a state that dispersion binds, as it does a large adsorbed molecule, far too high. This sort missed our check against the temperatures at which chlorosilanes and TiCl₄ begin to etch fluoride powders, which tests only an order. Over 17 cases, the energy of an atom's whole removal from one flat face in r²SCAN+rVV10 put 28 of 38 like pairs (74%) in the measured order, where the mark was 75% and chance gives 50%. Those cases rest on seven slabs, and no other ligand or sort of surface was tested. With two or more ligands on the atom, one search alone can miss a far lower form. "], "members": [{"member": "MgF₂", "note": "[surface] + H₂ → [vacancy] + MgHF + HF. In r²SCAN+rVV10 the vacancy can heal by 1.0 eV.", "r²SCAN+rVV10": 7.88, "HSE06-D3(BJ)": 7.46, "rev-vdW-DF2": 7.02, "RPBE": 5.91, "ωB97M-V": 7.5}, {"member": "NiF₂", "note": "[surface] + H₂ → [vacancy] + NiHF + HF. In r²SCAN+rVV10 the vacancy can heal by 0.9 eV. HSE06-D3(BJ) and rev-vdW-DF2 are less sure here. Its own record lists a doubt.", "r²SCAN+rVV10": 6.51, "HSE06-D3(BJ)": 5.87, "rev-vdW-DF2": 5.09, "RPBE": 3.61, "ωB97M-V": 6.32}, {"member": "ZnF₂", "note": "[surface] + H₂ → [vacancy] + ZnHF + HF. In r²SCAN+rVV10 the vacancy can heal by 0.7 eV.", "r²SCAN+rVV10": 4.28, "HSE06-D3(BJ)": 3.74, "rev-vdW-DF2": 3.31, "RPBE": 2.0, "ωB97M-V": 4.03}], "agreement": {"margin": 0.03, "all methods but RPBE": {"on_each_member's_sign": {"agree": 3, "disagree": 0}, "on_each_pair's_order": {"agree": 3, "disagree": 0}}, "all methods": {"on_each_member's_sign": {"agree": 3, "disagree": 0}, "on_each_pair's_order": {"agree": 3, "disagree": 0}}, "HSE06-D3(BJ) against r²SCAN+rVV10": {"on_each_member's_sign": {"agree": 3, "disagree": 0}, "on_each_pair's_order": {"agree": 3, "disagree": 0}, "mean_difference": -0.533, "mean_absolute_difference_as_percent_of_the_mean_size": 8.6, "mean_absolute_difference_in_changes_between_members_as_percent_of_their_mean_size": 6.1}, "rev-vdW-DF2 against r²SCAN+rVV10": {"on_each_member's_sign": {"agree": 3, "disagree": 0}, "on_each_pair's_order": {"agree": 3, "disagree": 0}, "mean_difference": -1.08, "mean_absolute_difference_as_percent_of_the_mean_size": 17.4, "mean_absolute_difference_in_changes_between_members_as_percent_of_their_mean_size": 15.6}, "ωB97M-V against r²SCAN+rVV10": {"on_each_member's_sign": {"agree": 3, "disagree": 0}, "on_each_pair's_order": {"agree": 3, "disagree": 0}, "mean_difference": -0.273, "mean_absolute_difference_as_percent_of_the_mean_size": 4.4, "mean_absolute_difference_in_changes_between_members_as_percent_of_their_mean_size": 5.3}, "RPBE against r²SCAN+rVV10": {"on_each_member's_sign": {"agree": 3, "disagree": 0}, "on_each_pair's_order": {"agree": 3, "disagree": 0}, "mean_difference": -2.38, "mean_absolute_difference_as_percent_of_the_mean_size": 38.3, "mean_absolute_difference_in_changes_between_members_as_percent_of_their_mean_size": 25.8}}}, {"quantity": "the energy of the whole removal from the bulk crystal, in eV", "methods_and_checks": ["A model of a step in thermal atomic layer etching. Materials and reagents are varied systematically, so this pair needn't be a known or workable etch. Each value is the energy of its equation's right side less the left, so a large positive one is a very unfavourable step. What isn't in square brackets is a gas. Each gas is the one written molecule, though some would condense or form dimers, as those of Al and Ga do strongly. Plane-wave PAW DFT, with no zero-point terms. Learned potentials proposed the structures, r²SCAN+rVV10 converged them, and any other method is a single point on those. RPBE has no dispersion term, so can put a state that dispersion binds, as it does a large adsorbed molecule, far too high. This sort missed our check against the temperatures at which chlorosilanes and TiCl₄ begin to etch fluoride powders, which tests only an order. Over 17 cases, the energy of an atom's whole removal from one flat face in r²SCAN+rVV10 put 28 of 38 like pairs (74%) in the measured order, where the mark was 75% and chance gives 50%. Those cases rest on seven slabs, and no other ligand or sort of surface was tested. With two or more ligands on the atom, one search alone can miss a far lower form. "], "members": [{"member": "MgF₂", "note": "[Mg's share of the crystal] + H₂ → MgHF + HF.", "r²SCAN+rVV10": 6.04, "HSE06-D3(BJ)": 5.74, "rev-vdW-DF2": 5.41, "RPBE": 4.58, "ωB97M-V": 5.73}, {"member": "NiF₂", "note": "[Ni's share of the crystal] + H₂ → NiHF + HF. Its own record lists a doubt.", "r²SCAN+rVV10": 4.54, "HSE06-D3(BJ)": 4.05, "rev-vdW-DF2": 3.57, "RPBE": 2.52, "ωB97M-V": 4.33}, {"member": "ZnF₂", "note": "[Zn's share of the crystal] + H₂ → ZnHF + HF.", "r²SCAN+rVV10": 3.1, "HSE06-D3(BJ)": 2.73, "rev-vdW-DF2": 2.39, "RPBE": 1.45, "ωB97M-V": 2.9}], "agreement": {"margin": 0.03, "all methods but RPBE": {"on_each_member's_sign": {"agree": 3, "disagree": 0}, "on_each_pair's_order": {"agree": 3, "disagree": 0}}, "all methods": {"on_each_member's_sign": {"agree": 3, "disagree": 0}, "on_each_pair's_order": {"agree": 3, "disagree": 0}}, "HSE06-D3(BJ) against r²SCAN+rVV10": {"on_each_member's_sign": {"agree": 3, "disagree": 0}, "on_each_pair's_order": {"agree": 3, "disagree": 0}, "mean_difference": -0.387, "mean_absolute_difference_as_percent_of_the_mean_size": 8.5, "mean_absolute_difference_in_changes_between_members_as_percent_of_their_mean_size": 6.5}, "rev-vdW-DF2 against r²SCAN+rVV10": {"on_each_member's_sign": {"agree": 3, "disagree": 0}, "on_each_pair's_order": {"agree": 3, "disagree": 0}, "mean_difference": -0.77, "mean_absolute_difference_as_percent_of_the_mean_size": 16.9, "mean_absolute_difference_in_changes_between_members_as_percent_of_their_mean_size": 11.6}, "ωB97M-V against r²SCAN+rVV10": {"on_each_member's_sign": {"agree": 3, "disagree": 0}, "on_each_pair's_order": {"agree": 3, "disagree": 0}, "mean_difference": -0.24, "mean_absolute_difference_as_percent_of_the_mean_size": 5.3, "mean_absolute_difference_in_changes_between_members_as_percent_of_their_mean_size": 3.7}, "RPBE against r²SCAN+rVV10": {"on_each_member's_sign": {"agree": 3, "disagree": 0}, "on_each_pair's_order": {"agree": 3, "disagree": 0}, "mean_difference": -1.71, "mean_absolute_difference_as_percent_of_the_mean_size": 37.5, "mean_absolute_difference_in_changes_between_members_as_percent_of_their_mean_size": 19.0}}}, {"quantity": "the energy to take up the last ligand from another reagent, in eV", "methods_and_checks": ["A model of a step in thermal atomic layer etching. Materials and reagents are varied systematically, so this pair needn't be a known or workable etch. Each value is the energy of its equation's right side less the left, so a large positive one is a very unfavourable step. What isn't in square brackets is a gas. Each gas is the one written molecule, though some would condense or form dimers, as those of Al and Ga do strongly. Plane-wave PAW DFT, with no zero-point terms. Learned potentials proposed the structures, r²SCAN+rVV10 converged them, and any other method is a single point on those. RPBE has no dispersion term, so can put a state that dispersion binds, as it does a large adsorbed molecule, far too high. This sort missed our check against the temperatures at which chlorosilanes and TiCl₄ begin to etch fluoride powders, which tests only an order. Over 17 cases, the energy of an atom's whole removal from one flat face in r²SCAN+rVV10 put 28 of 38 like pairs (74%) in the measured order, where the mark was 75% and chance gives 50%. Those cases rest on seven slabs, and no other ligand or sort of surface was tested. With two or more ligands on the atom, one search alone can miss a far lower form. "], "members": [{"member": "MgF₂", "note": "[surface] + SiH₄ → [Mg with 1 H] + SiH₃F. By a learned potential, the surface with 1 H on its Mg atom and 1 F fewer is metastable by about 0.3 eV.", "r²SCAN+rVV10": 1.44, "HSE06-D3(BJ)": 1.34, "rev-vdW-DF2": 1.32, "RPBE": 1.2, "ωB97M-V": 1.36}, {"member": "NiF₂", "note": "[surface] + SiH₄ → [Ni with 1 H] + SiH₃F. With 1 H, 1 H lies under the surface, and no way there was calculated. So that state's energy isn't that of binding on top. HSE06-D3(BJ) and rev-vdW-DF2 are less sure here. Its own record lists a doubt.", "r²SCAN+rVV10": -0.03, "HSE06-D3(BJ)": 0.01, "rev-vdW-DF2": -0.56, "RPBE": -0.55, "ωB97M-V": 0.11}, {"member": "ZnF₂", "note": "[surface] + SiH₄ → [Zn with 1 H] + SiH₃F. With 1 H, 1 H lies under the surface, and no way there was calculated. So that state's energy isn't that of binding on top. By a learned potential, the surface with 1 H on its Zn atom and 1 F fewer is metastable by about 1.6 eV.", "r²SCAN+rVV10": 0.22, "HSE06-D3(BJ)": 0.15, "rev-vdW-DF2": 0.06, "RPBE": -0.02, "ωB97M-V": 0.23}], "agreement": {"margin": 0.03, "all methods but RPBE": {"on_each_member's_sign": {"agree": 2, "disagree": 1}, "on_each_pair's_order": {"agree": 3, "disagree": 0}}, "all methods": {"on_each_member's_sign": {"agree": 1, "disagree": 1, "too_close_to_tell": 1}, "on_each_pair's_order": {"agree": 3, "disagree": 0}}, "HSE06-D3(BJ) against r²SCAN+rVV10": {"on_each_member's_sign": {"agree": 2, "disagree": 0, "too_close_to_tell": 1}, "on_each_pair's_order": {"agree": 3, "disagree": 0}, "mean_difference": -0.0433, "mean_absolute_difference_as_percent_of_the_mean_size": 12.4, "mean_absolute_difference_in_changes_between_members_as_percent_of_their_mean_size": 9.5}, "rev-vdW-DF2 against r²SCAN+rVV10": {"on_each_member's_sign": {"agree": 2, "disagree": 0, "too_close_to_tell": 1}, "on_each_pair's_order": {"agree": 3, "disagree": 0}, "mean_difference": -0.27, "mean_absolute_difference_as_percent_of_the_mean_size": 47.9, "mean_absolute_difference_in_changes_between_members_as_percent_of_their_mean_size": 27.9}, "ωB97M-V against r²SCAN+rVV10": {"on_each_member's_sign": {"agree": 2, "disagree": 0, "too_close_to_tell": 1}, "on_each_pair's_order": {"agree": 3, "disagree": 0}, "mean_difference": 0.0233, "mean_absolute_difference_as_percent_of_the_mean_size": 13.6, "mean_absolute_difference_in_changes_between_members_as_percent_of_their_mean_size": 15.0}, "RPBE against r²SCAN+rVV10": {"on_each_member's_sign": {"agree": 1, "disagree": 0, "too_close_to_tell": 2}, "on_each_pair's_order": {"agree": 3, "disagree": 0}, "mean_difference": -0.333, "mean_absolute_difference_as_percent_of_the_mean_size": 59.2, "mean_absolute_difference_in_changes_between_members_as_percent_of_their_mean_size": 19.0}}}, {"quantity": "the energy of the whole removal from this site by that reagent, in eV", "methods_and_checks": ["A model of a step in thermal atomic layer etching. Materials and reagents are varied systematically, so this pair needn't be a known or workable etch. Each value is the energy of its equation's right side less the left, so a large positive one is a very unfavourable step. What isn't in square brackets is a gas. Each gas is the one written molecule, though some would condense or form dimers, as those of Al and Ga do strongly. Plane-wave PAW DFT, with no zero-point terms. Learned potentials proposed the structures, r²SCAN+rVV10 converged them, and any other method is a single point on those. RPBE has no dispersion term, so can put a state that dispersion binds, as it does a large adsorbed molecule, far too high. This sort missed our check against the temperatures at which chlorosilanes and TiCl₄ begin to etch fluoride powders, which tests only an order. Over 17 cases, the energy of an atom's whole removal from one flat face in r²SCAN+rVV10 put 28 of 38 like pairs (74%) in the measured order, where the mark was 75% and chance gives 50%. Those cases rest on seven slabs, and no other ligand or sort of surface was tested. With two or more ligands on the atom, one search alone can miss a far lower form. "], "members": [{"member": "MgF₂", "note": "[surface] + SiH₄ → [vacancy] + MgHF + SiH₃F. In r²SCAN+rVV10 the vacancy can heal by 1.0 eV.", "r²SCAN+rVV10": 6.72, "HSE06-D3(BJ)": 6.46, "rev-vdW-DF2": 5.92, "RPBE": 4.94, "ωB97M-V": 6.4}, {"member": "NiF₂", "note": "[surface] + SiH₄ → [vacancy] + NiHF + SiH₃F. In r²SCAN+rVV10 the vacancy can heal by 0.9 eV. HSE06-D3(BJ) and rev-vdW-DF2 are less sure here. Its own record lists a doubt.", "r²SCAN+rVV10": 5.35, "HSE06-D3(BJ)": 4.87, "rev-vdW-DF2": 3.99, "RPBE": 2.64, "ωB97M-V": 5.22}, {"member": "ZnF₂", "note": "[surface] + SiH₄ → [vacancy] + ZnHF + SiH₃F. In r²SCAN+rVV10 the vacancy can heal by 0.7 eV.", "r²SCAN+rVV10": 3.12, "HSE06-D3(BJ)": 2.74, "rev-vdW-DF2": 2.21, "RPBE": 1.03, "ωB97M-V": 2.93}], "agreement": {"margin": 0.03, "all methods but RPBE": {"on_each_member's_sign": {"agree": 3, "disagree": 0}, "on_each_pair's_order": {"agree": 3, "disagree": 0}}, "all methods": {"on_each_member's_sign": {"agree": 3, "disagree": 0}, "on_each_pair's_order": {"agree": 3, "disagree": 0}}, "HSE06-D3(BJ) against r²SCAN+rVV10": {"on_each_member's_sign": {"agree": 3, "disagree": 0}, "on_each_pair's_order": {"agree": 3, "disagree": 0}, "mean_difference": -0.373, "mean_absolute_difference_as_percent_of_the_mean_size": 7.4, "mean_absolute_difference_in_changes_between_members_as_percent_of_their_mean_size": 6.1}, "rev-vdW-DF2 against r²SCAN+rVV10": {"on_each_member's_sign": {"agree": 3, "disagree": 0}, "on_each_pair's_order": {"agree": 3, "disagree": 0}, "mean_difference": -1.02, "mean_absolute_difference_as_percent_of_the_mean_size": 20.2, "mean_absolute_difference_in_changes_between_members_as_percent_of_their_mean_size": 15.6}, "ωB97M-V against r²SCAN+rVV10": {"on_each_member's_sign": {"agree": 3, "disagree": 0}, "on_each_pair's_order": {"agree": 3, "disagree": 0}, "mean_difference": -0.213, "mean_absolute_difference_as_percent_of_the_mean_size": 4.2, "mean_absolute_difference_in_changes_between_members_as_percent_of_their_mean_size": 5.3}, "RPBE against r²SCAN+rVV10": {"on_each_member's_sign": {"agree": 3, "disagree": 0}, "on_each_pair's_order": {"agree": 3, "disagree": 0}, "mean_difference": -2.19, "mean_absolute_difference_as_percent_of_the_mean_size": 43.3, "mean_absolute_difference_in_changes_between_members_as_percent_of_their_mean_size": 25.8}}}]}